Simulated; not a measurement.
{"material": "P6₃/mmc Zr₂InN(0001) on Pm-3m ScPt₃(111)", "family": "joints between two conductors", "design": {"substrate": "ScPt3", "film": "Zr2InN", "fit": 1}, "method": "One abrupt interface between two stoichiometric slabs in vacuum, at 0 K, with the film strained to the substrate. Indices are on the axes of each space group's standard setting. Each crystal was relaxed beforehand in r²SCAN+rVV10 in VASP. The learned potential PET-MAD ranked its faces and endings, and with D3 chose the arrangement, and but for magnetic metals and some other magnets set the film's thinning and inner displacements and each slab's far face, which DFT holds as they are. r²SCAN+rVV10 in our DFT code (PAW, 480 eV, dipole correction) relaxed up to 6 Å on each side of the interface, and the same atoms of each slab alone, for up to three pairs of endings. The values are those of the pair with the highest work of separation less the cost of its two cuts, which is the potential's less what the bare slabs gain in DFT.", "check_against_measurements": {"summary": "The works were compared with published values for 30 pairs. The 6 pairs of solid elements, whose values rest on estimated surface energies, were 0.27 J/m² off (root mean square), but the 24 of a metal on a carbide, nitride or boride, mostly measured as liquid drops and then raised by 28% (the median by which the solid metals' calculated surface energies exceed their liquids' measured surface tensions), were 1.3 J/m² too high on average, and their differences hardly beat predicting none (1.15 against 1.26 J/m²). The work functions of 41 faces, nearly all of elements, were 0.31 eV off, and 0.11 eV too low on average. Works between other compounds, and the distance, are unchecked. About a fifth of the library was added after this comparison: most of its magnets, ordered alloys and semimetals, every crystal of over 24 atoms, and those with Pr, Nd or a noble gas.", "properties": {"work of separation": {"bar": "missed, with an error in a change of 1.18 J/m², against a bar of 0.45 and 1.44 for predicting no change", "least_change_taken_as_resolved": "1.45 J/m²"}, "contact potential": {"bar": "missed, with an error in a change of 0.41 eV, against a bar of 0.30 and 0.82 for predicting no change", "least_change_taken_as_resolved": "0.45 eV"}}}, "warnings": ["Nothing tests how far the two crystals would react in time, or whether this interface could be grown. Other faces, endings or oxygen contents can give very different values."], "substrate": {"formula": "ScPt3", "space_group": "Pm-3m", "lattice_lengths_A": [3.973, 3.973, 3.973], "face": "(111)", "cells_in_the_ending": 1, "outer_planes_before_relaxing": "ScPt₃, ScPt₃ at 2.3 Å", "on_the_relaxed_bare_face": "each element's outermost atom lies at a depth of 0.0 Å for Sc and 0.1 Å for Pt", "bare_work_function_eV": 4.93}, "film": {"formula": "Zr2InN", "space_group": "P6_3/mmc", "lattice_lengths_A": [3.285, 3.285, 14.876], "face": "(0001)", "cells_in_the_ending": 1, "outer_planes_before_relaxing": "Zr, N at 1.3 Å, Zr at 2.5 Å", "on_the_relaxed_bare_face": "each element's outermost atom lies at a depth of 0.0 Å for Zr, 1.3 Å for N and 5.0 Å for In", "note": "The lattice lengths are the unstrained crystal's, and the bare levels the strained film's.", "bare_work_function_eV": 4.54}, "fit": "3 cells of Zr₂InN(0001) on 1 of ScPt₃(111), with [01-10] along [10-1], in 27.3 Å² and 48 atoms; the film is strained by −1.2% and −1.2% in the plane and +0.9% along its normal", "values": {"work_of_separation_J_per_m2": 4.93, "shortest_distance_across_A": 2.69, "contact_potential_eV": -0.38}, "standard_errors": {}, "definitions": {"work_of_separation_J_per_m2": "The energy to part the interface into two relaxed slabs, with the film still strained.", "shortest_distance_across_A": "The shortest distance between an atom of the substrate and one of the film.", "contact_potential_eV": "The film's work function less the substrate's, on the bare faces that join."}, "search": ["the learned potential PET-MAD, with D3's dispersion, relaxed 32 placings of 2 pairs of endings, and has a work of separation of 4.62 J/m² for this one", "ScPt₃ ends, before relaxing and in one cell of its face, in ScPt₃, ScPt₃ at 2.3 Å", "Zr₂InN ends, before relaxing and in one cell of its face, in Zr, N at 1.3 Å, Zr at 2.5 Å"], "other_endings": ["in the same DFT with Zr₂InN ending in In, Zr at 2.5 Å, which ranks 1.76 J/m² behind: contact potential −0.90 eV and work of separation 3.18 J/m², with a bare work function of 4.03 eV for Zr₂InN and In–Pt nearest across (its joined cell's furthest atom, of Sc, moved 0.16 Å)"], "bonding": "shortest distance across 2.69 Å (Zr–Pt, the film's atom first); contacts within 1.17 times their covalent radii and 0.7 Å of both atoms' shortest: Zr–Pt 25.6 per nm² at 2.69–3.40 Å, Zr–Sc 3.7 per nm² at 2.89 Å", "structure": {"cell_A": [[5.619, 0.0, 0.0], [-2.81, 4.866, 0.0], [0.0, 0.0, 40.32]], "symbols": "Sc Pt Pt Pt Sc Pt Pt Pt Sc Pt Pt Pt Sc Pt Pt Pt Sc Pt Pt Pt Sc Pt Pt Pt In Zr N Zr In Zr N Zr In Zr N Zr In Zr N Zr In Zr N Zr In Zr N Zr", "substrate_atoms": 24, "positions_from_the_learned_potential_A": [[2.81, 1.63, 6.92], [-1.38, 4.04, 6.95], [-0.0, 1.66, 6.95], [1.38, 4.04, 6.95], [-0.0, 3.25, 9.19], [4.21, 0.82, 9.23], [2.81, 3.24, 9.23], [1.41, 0.82, 9.23], [0.0, 0.0, 11.5], [1.4, 2.43, 11.5], [2.81, 0.0, 11.5], [4.21, 2.43, 11.5], [2.81, 1.62, 13.79], [-1.4, 4.06, 13.79], [-0.0, 1.62, 13.79], [1.4, 4.06, 13.79], [0.03, 3.22, 16.14], [4.2, 0.82, 16.08], [2.82, 3.23, 16.08], [1.43, 0.8, 16.08], [5.59, 0.02, 18.11], [1.51, 2.35, 18.53], [0.01, 4.82, 18.56], [-1.41, 2.44, 18.57], [1.24, 1.36, 33.4], [0.29, 3.0, 30.89], [2.17, 3.0, 29.64], [1.23, 1.38, 28.36], [0.29, 3.0, 25.88], [1.23, 1.39, 23.41], [2.16, 2.99, 22.15], [0.26, 3.0, 20.81], [-1.57, 2.98, 33.4], [-2.52, 4.62, 30.89], [-0.64, 4.62, 29.64], [-1.58, 3.0, 28.36], [-2.52, 4.62, 25.88], [-1.57, 2.97, 23.41], [-0.64, 4.62, 22.16], [-2.48, 4.57, 20.99], [1.24, 4.61, 33.4], [3.1, 1.38, 30.89], [-0.64, 1.38, 29.64], [1.23, 4.62, 28.36], [3.1, 1.38, 25.88], [1.22, 4.61, 23.41], [-0.63, 1.35, 22.13], [3.1, 1.38, 20.86]], "relaxed_positions_A": [[2.81, 1.63, 6.92], [-1.38, 4.04, 6.95], [-0.0, 1.66, 6.95], [1.38, 4.04, 6.95], [-0.0, 3.25, 9.19], [4.21, 0.82, 9.23], [2.81, 3.24, 9.23], [1.41, 0.82, 9.23], [0.0, 0.0, 11.5], [1.4, 2.43, 11.5], [2.81, 0.0, 11.5], [4.21, 2.43, 11.5], [2.81, 1.62, 13.79], [-1.4, 4.06, 13.79], [0.0, 1.62, 13.79], [1.4, 4.06, 13.79], [0.02, 3.23, 16.13], [4.2, 0.83, 16.09], [2.82, 3.21, 16.08], [1.45, 0.81, 16.08], [5.61, 0.01, 18.1], [1.48, 2.36, 18.57], [0.03, 4.84, 18.58], [-1.41, 2.45, 18.58], [1.18, 1.39, 33.43], [0.24, 3.03, 30.91], [2.11, 3.03, 29.67], [1.18, 1.41, 28.38], [0.24, 3.03, 25.9], [1.17, 1.41, 23.41], [2.1, 3.02, 22.16], [0.21, 3.04, 20.84], [-1.63, 3.02, 33.43], [-2.57, 4.65, 30.91], [-0.7, 4.65, 29.67], [-1.63, 3.03, 28.38], [-2.57, 4.65, 25.9], [-1.63, 3.02, 23.43], [-0.68, 4.65, 22.18], [-2.53, 4.61, 20.96], [1.18, 4.64, 33.43], [3.05, 1.41, 30.91], [-0.7, 1.41, 29.67], [1.18, 4.65, 28.38], [3.05, 1.41, 25.9], [1.17, 4.65, 23.41], [-0.7, 1.41, 22.14], [3.04, 1.43, 20.85]], "largest_force_eV_per_A": 0.066}, "run_times": ["structure search with the learned potential PET-MAD and D3 (48 atoms): 115 s on 16 vCPUs (AMD EPYC).", "r²SCAN+rVV10 relaxation of a slab in our DFT code, 5 runs (24 to 48 atoms): 46 to 125 s each on 16 vCPUs (AMD EPYC).", "r²SCAN+rVV10 single point of a slab in our DFT code, 5 runs (24 to 48 atoms): 43 to 150 s each on 16 vCPUs (AMD EPYC)."]}